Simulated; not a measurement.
{"formula": "MgZnSnF6", "space_group": "P312", "property": "electronic permittivity and Born charges", "method": {"name": "HSE06 perturbation theory, with the ions held, on the structure from r²SCAN", "program": "dft", "known_error": "In our tests of HSE06 on 19 crystals without moments, the electronic permittivity was typically 2% from the measured one, and at worst 35% too low."}, "notes": ["The indices and the reflectance, at normal incidence, hold well below the gap and above the vibrations, and the polarisability is by Clausius and Mossotti's relation. A single permittivity is a mean over directions, and the single index and the reflectance follow from the mean electronic permittivity. The principal indices are listed lowest first, and the birefringence is their spread.", "Tensors have x along a and y in the plane of a and b, and a Born tensor is that of the atom at its site's listed position, with a row for each direction of the field.", "The structure's stability wasn't tested in HSE06.", "The values leave out spin–orbit coupling.", "The remaining notes are on the crystal's structure and ground state.", "The gap of a halide in r²SCAN is typically 25 to 35% too narrow, by our tests."], "values": {"electronic_permittivity": 2.54, "refractive_index": 1.59, "principal_refractive_indices": [1.59, 1.59, 1.602], "birefringence": 0.012, "reflectance_below_the_gap": 0.052, "electronic_polarisability_Å3_per_formula_unit": 10.0, "electronic_permittivity_tensor": [[2.53, 0, 0], [0, 2.53, 0], [0, 0, 2.57]], "born_charges_e": [{"site": "Mg", "mean": 2.16, "tensor": [[2.19, 0, 0], [0, 2.19, 0], [0, 0, 2.1]]}, {"site": "Zn", "mean": 2.37, "tensor": [[2.36, 0, 0], [0, 2.36, 0], [0, 0, 2.38]]}, {"site": "Sn", "mean": 3.16, "tensor": [[3.05, 0, 0], [0, 3.05, 0], [0, 0, 3.38]]}, {"site": "F", "mean": -1.28, "tensor": [[-1.54, -0.08, 0.74], [-0.05, -0.99, 0.07], [0.69, 0.09, -1.31]]}]}, "structure": {"cell": {"a": 5.294, "c": 5.104}, "sites": [["Mg", "1a", 0, 0, 0], ["Zn", "1c", "1/3", "2/3", 0], ["Sn", "1f", "2/3", "1/3", 0.5], ["F", "6l", 0.0284, 0.3273, 0.2137]], "relaxed_in": "r²SCAN", "starting_structure": "a calculated one from the Alexandria database"}, "ground_state": {"method": "r²SCAN", "program": "dft", "energy_above_hull_meV_per_atom": 58, "magnetic_order": "none"}, "run_times": {"this_property": ["HSE06 single point (9 atoms, 3×3×3 k-mesh): 7 s on 16 vCPUs (AMD EPYC).", "HSE06 DFPT permittivity and Born charges with their ground state (9 atoms, 3×3×3 k-mesh, further k-points of its own for the field's response): 25 s on 16 vCPUs (AMD EPYC).", "Together these used 8.5 vCPU-minutes."]}}